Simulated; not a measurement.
{"what": "One H atom of 5 eV hits bare Ru(0001), along the normal, as an ion from a plasma would", "aimed_at": "point 1 of an evenly scattered sequence", "series": "Other records change one of the energy, the projectile, the angle, the aim and the surface.", "method": "Born–Oppenheimer dynamics on r²SCAN forces from plane-wave PAW DFT in VASP, at a cutoff of 400 eV, with the PAW files Ru_sv_GW and H_GW, the Γ point, Gaussian smearing of 0.2 eV and no dipole correction. Our script moved the atoms by velocity Verlet, with a varying time step. The slab was relaxed in r²SCAN, to forces of 0.02 eV/Å, and starts at rest, with no thermal or zero-point motion. The H arrives as a neutral atom with 5 eV far from the surface, and stands for an ion that has been neutralised on its way in. It starts 1.1 Å beyond a bond's length, without spin, which the metal would soon quench, and at the speed that gives the total energy of the spin-polarised atom far away. The atoms at the slab's back are on weak springs, with friction and a mass of at least 16 daltons, so that they take up the shock as a deep solid would. Atoms over 5.3 Å to the side of the first contact have a weaker friction, which takes up what would have spread sideways, unless the projectile has touched them or they're off their sites. Spin-polarised states are tried as atoms come loose, but only for H and for those with two or more unpaired electrons when free, and not always for fast ones, which can be taken out from 1 Å beyond a bond's length. If a trial's state is lower, and the atom or group that gains the moment is loose, that gets the difference back as motion, having been pulled back by too high a state. Otherwise the difference is lost. Whatever comes clear of the slab is taken out of the cell, and its energy is corrected for the rest of its way by calculating it and the slab apart. The run ends 60 fs after the last atom had 1 eV or was on its way out, or at a limit of time or steps. It goes on for up to 510 fs after the hardest collision while a halogen, or a projectile heavier than He, is driven in and most of the energy is potential, since it may then rebound. If a bond has changed, an atom other than H is over 2 Å from its place, or the slab has gained or lost an atom, it's then relaxed with its back held, which is a sudden quench.", "surface": "The slab was cut from the bulk crystal, with 5 atomic layers. The lowest 2 are held at the bulk's places. For this impact it was repeated sideways, to 2.33 times the area. The cell is Ru₁₄₀, over 176 Å², and 8.4 Å thick. Here only 28 atoms count as its back, and the rest are free.", "known_errors": "This is one trajectory, and no yield or mean. The first collision changes smoothly with the aim and the energy, but what leaves and what damage stays can change wholly with a shift of a few tenths of an Å, as a real surface's vibrations would bring. The surface is undamaged, where one under a plasma is soon disordered. The electrons stay in their ground state, so an ion's neutralisation energy and any heating of the electrons are left out. Along the part of its path that lies no more than 1 Å outside the slab, Lindhard and Scharff's formula puts the projectile's loss to them at 0.7 eV (13% of its energy), which is only a rough guide for so slow an atom. For H on a metal the loss to the electrons may well be larger than the loss to the atoms that is calculated here: in simulations with electronic friction, H of 2.76 eV on W(110) gave the atoms only 3 to 16% of its mean loss (Martin-Barrios et al., Phys. Chem. Chem. Phys. 24, 20813 (2022)). The usual cells' sizes and frictions were tested with the learned potential NEP89 and a ZBL repulsion, on 780 impacts of Ar at 25 to 75 eV on 13 surfaces, against cells of about 800 to 1,500 atoms, which for the amorphous ones were wider but no deeper. The projectile's fate was the same in 97%, and the energy that it kept differed by a mean 0.4% of the impact's. Where either cell lost an atom off its top, both lost as many in about 70%. The counts of broken bonds differed by 28% of their mean. This sort of impact hasn't been checked against measurements.", "doubts": ["Some of these results are doubtful; see the notes after them."], "depths": "Depths count down from the host's top, which is the highest atom of its own elements in the slab at rest, outside any loose molecule, and are negative above that. Bonds are judged by distance.", "first_atoms_near_the_line_of_flight_in_r²SCAN": [{"atom": "Ru", "depth_Å": 0.0, "off_the_line_by_Å": 0.77, "bonded_to": "9 Ru", "its_shortest_bond_Å": 2.57, "Bader_charge_e": -0.06}, {"atom": "Ru", "depth_Å": 2.05, "off_the_line_by_Å": 1.3, "bonded_to": "12 Ru", "its_shortest_bond_Å": 2.57, "Bader_charge_e": 0.07}, {"atom": "Ru", "depth_Å": 2.05, "off_the_line_by_Å": 1.39, "bonded_to": "12 Ru", "its_shortest_bond_Å": 2.57, "Bader_charge_e": 0.07}, {"atom": "Ru", "depth_Å": 4.2, "off_the_line_by_Å": 0.77, "bonded_to": "12 Ru", "its_shortest_bond_Å": 2.65, "Bader_charge_e": -0.01}], "outcome_in_r²SCAN": "The H is reflected, and keeps 4.78 eV (95.6% of its energy). Nothing else leaves within 93 fs. No bond is left broken or new.", "the_trajectory_in_r²SCAN": {"fs": 93, "steps": 131, "the_projectile's_greatest_depth_Å": -0.6, "its_closest_approaches_Å": {"Ru": 1.11}, "falls_to_a_lower_electronic_state": ["0.02 eV at 22 fs, of which 0.02 went back into motion"], "what_came_clear": [{"what": "H", "through": "the top", "clear_after_fs": 30, "kinetic_energy_far_away_eV": 4.78, "degrees_from_the_normal": 71, "turned_by_degrees": 109, "cost_of_the_rest_of_its_way_when_taken_out_eV": 0.1}], "greatest_kinetic_energy_of_one_of_the_slab's_atoms_eV": {"Ru": {"in_the_trajectory": 0.1, "from_a_head-on_collision_of_two_free_atoms": 0.2}}, "where_the_energy_is_at_the_end_eV": {"the_motion_of_all_that_left": 4.78, "the_motion_of_all_that_stayed": 0.06, "potential_energy": 0.06, "taken_up_by_friction": 0.0, "lost_in_changes_of_electronic_state": 0.0, "lost_by_the_total's_error": 0.09}, "some_steps": {"columns": ["fs", "the projectile's depth, Å", "its kinetic energy, eV", "its nearest atom, Å", "the slab's kinetic energy, eV", "the potential energy, eV"], "rows": [[0.3, -2.71, 5.47, "Ru 2.82", 0.0, -0.47], [2.1, -2.08, 6.68, "Ru 2.21", 0.0, -1.69], [3.8, -1.44, 7.55, "Ru 1.63", 0.0, -2.57], [6.0, -0.75, 2.93, "Ru 1.11", 0.01, 2.08], [8.1, -0.6, 7.06, "Ru 1.56", 0.1, -2.2], [9.8, -0.61, 6.43, "Ru 1.42", 0.11, -1.57], [11.6, -0.72, 6.95, "Ru 1.54", 0.12, -2.11], [15.0, -1.12, 6.76, "Ru 1.40", 0.12, -1.92], [18.4, -1.86, 7.09, "Ru 1.90", 0.12, -2.27], [24.1, -2.82, 5.2, "Ru 2.97", 0.1, -0.38], [28.1, -3.32, 4.94, "Ru 3.40", 0.09, -0.11], [69.4, null, null, null, 0.03, 0.1]]}}, "the_hardest_collision": {"about": "The step with the greatest force on the projectile, before anything had left. Its potential energy counts from the slab at rest and the projectile far away, and is a single point in each method on r²SCAN's structures. ", "fs": 6.0, "depth_Å": -0.75, "nearest_atom": "Ru", "distance_Å": 1.11, "r²SCAN_force_eV_per_Å": 24.9, "the_projectile's_kinetic_energy_eV": 2.93, "potential_energy_eV": {"r²SCAN": 2.08, "r²SCAN+rVV10": 2.05, "PBEsol": 2.0, "RPBE": 2.41}, "the_methods'_spread": "0.41 eV, which is 8% of the impact's energy", "potential_energy_in_tests_eV": {"r²SCAN with a cutoff of 600 eV": 2.04}}, "starting_structure": {"about": "36 atoms at and beneath the first contact, relaxed in r²SCAN. All places are in Cartesian Å, with x and y from the aim, and z from the host's top. The line of flight crosses x = y = 0 at z = 2.00.", "cell": [[9.343, -10.788, 0.0], [14.014, 2.697, 0.0], [0.0, 0.0, 22.4]], "atoms": ["Ru -0.77 -0.04 0.00", "Ru 1.57 1.30 0.00", "Ru 1.57 -1.39 0.00", "Ru -0.77 2.65 0.00", "Ru -0.77 -2.74 0.00", "Ru -3.10 1.30 0.00", "Ru -3.10 -1.39 0.00", "Ru 3.90 -0.04 0.00", "Ru 1.57 4.00 0.00", "Ru 1.57 -4.09 0.00", "Ru 3.90 2.65 0.00", "Ru 3.90 -2.74 0.00", "Ru -3.10 4.00 0.00", "Ru -3.10 -4.09 0.00", "Ru -0.77 5.35 0.00", "Ru 0.01 1.30 -2.05", "Ru 0.01 -1.39 -2.05", "Ru -2.33 -0.04 -2.05", "Ru 2.35 -0.04 -2.05", "Ru -2.33 2.65 -2.05", "Ru 2.35 2.65 -2.05", "Ru -2.33 -2.74 -2.05", "Ru 2.35 -2.74 -2.05", "Ru 0.01 4.00 -2.05", "Ru 0.01 -4.09 -2.05", "Ru -4.66 1.30 -2.05", "Ru 4.68 1.30 -2.05", "Ru -4.66 -1.39 -2.05", "Ru 4.68 -1.39 -2.05", "Ru -0.77 -0.04 -4.20", "Ru 1.57 1.30 -4.20", "Ru 1.57 -1.39 -4.20", "Ru -0.77 2.65 -4.20", "Ru -0.77 -2.74 -4.20", "Ru -3.10 1.30 -4.20", "Ru -3.10 -1.39 -4.20"]}, "notes_on_the_results": {"doubts": ["The total energy's final error, of 0.09 eV (2% of the impact's energy), is over a tenth of the little that the projectile lost."]}, "run_times": ["a relaxation in VASP, with no result: 5,925 s on 32 vCPUs (AMD EPYC).", "r²SCAN relaxation in VASP (140 atoms): 9,055 s on 32 vCPUs (Intel Xeon).", "single points of a free atom or molecule in VASP, in several spin states (r²SCAN), 2 runs (1 atoms): 30 s each on 16 vCPUs (AMD EPYC).", "a leg of a r²SCAN trajectory in VASP, 4 runs (141 atoms): 11,703 to 16,526 s each on 32 vCPUs (AMD EPYC).", "single points in VASP (r²SCAN, r²SCAN+rVV10, PBEsol, RPBE), 2 runs (140 to 141 atoms): 3,000 to 4,399 s each on 32 vCPUs (AMD EPYC).", "single points of a free atom or molecule in VASP, in several spin states (r²SCAN, r²SCAN+rVV10, PBEsol, RPBE) (1 atoms): 65 s on 16 vCPUs (AMD EPYC).", "r²SCAN single point in VASP, with Bader's charges by critic2 (140 atoms): 2,023 s on 32 vCPUs (AMD EPYC).", "single point in VASP (r²SCAN), 2 runs (140 to 141 atoms): 3,078 to 3,658 s each on 32 vCPUs (AMD EPYC)."]}